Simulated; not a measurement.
{"formula": "Fe3RhAs4", "space_group": "Pm", "property": "Bader charges", "method": {"name": "r²SCAN, with Bader's analysis of the density", "program": "our DFT code", "known_error": "In our tests on over 100 crystals, our DFT code's and VASP's mean charges of an element differed by 0.01 e in the median, and by about 0.3 e at most, in perchlorates, where our DFT code's match a calculation with all the electrons."}, "notes": ["Sites are numbered by element in the order of the structure's list, and are given only where an element's atoms differ by 0.05 e or more.", "A Bader charge is not an oxidation state: in a salt it's usually smaller, and in an alloy it also counts how the atoms share the space.", "Our own script averages the atoms' charges, and gives any maximum of the density on a bond between two like atoms of a non-metal or metalloid to those atoms.", "Electrons between the atoms, as in an electride, count as an atom's unless the density has a maximum there.", "The remaining notes are on the crystal's structure and ground state.", "r²SCAN puts the magnetic metals Cr, Fe and Co too low in energy beside many of their compounds, so one that has been made can seem unstable, most of all where that element is among its competing phases.", "r²SCAN can give a metal moments that are too large, or that the real one lacks, and can choose the wrong order."], "values": {"mean_charges_e": {"Fe": 0.53, "Rh": -0.15, "As": -0.36}, "charges_of_unlike_sites_e": {"As1": -0.31, "As2": -0.29, "As3": -0.44, "As4": -0.39}, "mean_basin_volumes_Å3": {"Fe": 10.8, "Rh": 15.4, "As": 17.4}}, "structure": {"cell": {"a": 5.555, "b": 3.455, "c": 6.123, "beta": 89.66}, "sites": [["Fe", "1a", 0, 0, 0], ["Fe", "1a", 0.499, 0, 0.9091], ["Fe", "1b", -0.0108, 0.5, 0.4052], ["Rh", "1b", 0.4928, 0.5, 0.4974], ["As", "1a", 0.1932, 0, 0.6287], ["As", "1a", 0.7079, 0, 0.2797], ["As", "1b", 0.2846, 0.5, 0.1239], ["As", "1b", 0.792, 0.5, 0.7866]], "relaxed_in": "r²SCAN", "starting_structure": "a calculated one, made by putting other elements into a structure from the Materials Project or the Crystallography Open Database and relaxing it with the learned potential PET-OMat"}, "ground_state": {"method": "r²SCAN", "program": "our DFT code", "energy_above_hull_meV_per_atom": 87, "magnetic_order": "antiferromagnetic"}, "run_times": {"this_property": ["Our DFT code, r²SCAN single point with Bader charges (16 atoms, 360 k-points, spin-polarised): 1.7 min on 16 vCPUs (AMD EPYC)."]}}